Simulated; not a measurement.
{"formula": "CaY2ScAs4", "space_group": "P2/m", "property": "electric field gradients and quadrupole couplings", "method": {"name": "r²SCAN", "program": "dft", "known_error": "In our tests on 74 crystals, 83 quadrupole couplings of various elements lay typically 10% from the measured ones, and within 25% four times in five, though small ones can be far off."}, "notes": ["The gradients are for atoms at rest. Vzz is the tensor's principal value of largest size. A coupling is the size of eQVzz/h, for the isotope's tabulated quadrupole moment Q (Stone, IAEA, INDC(NDS)-0833, 2021). A site's number counts its element's sites in the structure's order."], "caution": "Some of these results are doubtful; see the notes after them.", "values": {"sites": {"Ca": {"Vzz_1e21_V_per_m2": -0.05, "asymmetry": 0.37, "isotope": "43Ca", "quadrupole_coupling_size_MHz": 0.051, "highest_NQR_line_MHz": 0.011}, "Y1": {"Vzz_1e21_V_per_m2": -0.29, "asymmetry": 0.81}, "Y2": {"Vzz_1e21_V_per_m2": 0.39, "asymmetry": 0.36}, "Sc": {"Vzz_1e21_V_per_m2": -0.29, "asymmetry": 0.03, "isotope": "45Sc", "quadrupole_coupling_size_MHz": 1.53, "highest_NQR_line_MHz": 0.327}, "As1": {"Vzz_1e21_V_per_m2": -2.44, "asymmetry": 0.13, "Vzz_axis": "along its bonds to Ca and Y", "isotope": "75As", "quadrupole_coupling_size_MHz": 18.3, "highest_NQR_line_MHz": 9.19}, "As2": {"Vzz_1e21_V_per_m2": 1.89, "asymmetry": 0.14, "Vzz_axis": "along its bonds to Sc and Y", "isotope": "75As", "quadrupole_coupling_size_MHz": 14.2, "highest_NQR_line_MHz": 7.15}}}, "structure": {"cell": {"a": 7.03, "b": 4.078, "c": 7.103, "beta": 109.48}, "sites": [["Ca", "1a", 0, 0, 0], ["Y", "1e", 0.5, 0.5, 0], ["Y", "1g", 0.5, 0, 0.5], ["Sc", "1f", 0, 0.5, 0.5], ["As", "2m", 0.2418, 0, 0.7377], ["As", "2n", 0.2495, 0.5, 0.2608]], "relaxed_in": "r²SCAN", "starting_structure": "a calculated one from the Alexandria database"}, "ground_state": {"method": "r²SCAN", "program": "dft", "energy_above_hull_meV_per_atom": 87, "magnetic_order": "none"}, "notes_on_the_results": {"notes": ["By Löwdin's projections, As1's p orbital along the axis of Vzz holds 1.37 electrons, and the two across it 1.36 each on average; As2's p orbital along the axis of Vzz holds 1.35 electrons, and the two across it 1.35 each on average. These counts move charge from anions to cations, so they compare only between sites with like neighbours, and to about 0.03 electron. In our tests an imbalance of under 0.2 electron followed the gradient poorly.", "At Ca, Y1, Y2 and Sc, a coarser mesh of k-points may change the gradient by up to a quarter, or by 0.04 × 10²¹ V/m² where it is small.", "Where the asymmetry is near 1, Vzz's sign and axis say little."]}, "run_times": {"this_property": ["r²SCAN single point with electric field gradients, 2 runs (8 atoms): 21 s (960 k-points) and 44 s (1,920 k-points) on 16 vCPUs (Intel Xeon).", "r²SCAN single point (8 atoms, 432 k-points): 18 s on 16 vCPUs (Intel Xeon).", "Together these used 22 vCPU-minutes."]}}